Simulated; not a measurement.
{"formula": "AgInSnSe3", "space_group": "Cmcm", "property": "relaxed structure and formation energy", "method": {"name": "r²SCAN+rVV10", "program": "dft"}, "notes": ["A learned potential took the relaxation's first steps, and DFT finished it. No distortion of lower symmetry was looked for, except any that an order of spins or orbitals brings, so the crystal may be unstable against one.", "The values with spin–orbit coupling rest on a further run, with no atom moved. All the others leave it out.", "The hull is built from a list of measured and predicted phases of these elements, in the same method. Most of those were relaxed by a learned potential and then loosely by DFT, which in a few left the potential's cell as it was.", "In our tests the cohesive energies of 22 transition metals missed by 0.4 eV per atom on average, and a compound carries its elements' errors in proportion.", "A label such as Se1 counts that element's sites, in the structure's order.", "The formation energy is relative to fcc Ag, fcc In, grey Sn and trigonal Se.", "Our list of phases has no other structure of this formula, so none was compared.", "r²SCAN+rVV10 puts Cu's and Ag's filled d levels too high, so such a compound's gap is typically 0.6 to 1.1 eV too narrow, and can close."], "values": {"formation_energy_eV_per_atom": -0.448, "energy_above_hull_meV_per_atom": 44, "cohesive_energy_eV_per_atom": 3.35, "band_gap_eV": 0.77, "gap_is_direct": false, "least_direct_gap_eV": 0.91, "density_g_per_cm3": 6.47, "volume_Å3_per_atom": 24.75, "magnetic_order": "none", "formation_energy_with_spin_orbit_eV_per_atom": -0.443, "band_gap_with_spin_orbit_eV": 0.76, "least_direct_gap_with_spin_orbit_eV": 0.9, "dimensions_of_bonding": 3, "is_polar": false, "nearest_neighbours_Å": {"Ag–Se": 2.55, "In–Se": 2.72, "Sn–Se": 2.75}, "neighbours": {"Ag": "4 Se (2 at 2.55 and 2 at 3.36 Å, the nearest two 167° apart) and 2 Sn at 2.98 Å [AgSe₄, all to one side, with angles of 71, 85 and 167°]", "In": "6 Se (4 at 2.72 and 2 at 2.80 Å) [InSe₆ octahedron, angles 86 to 94°]", "Sn": "4 Se (2 at 2.75 and 2 at 3.02 Å) and 2 Ag at 2.98 Å [SnSe₄, all to one side, with angles of 82, 91 and 156°]", "Se1": "2 Sn at 2.75 Å, 2 In at 2.80 Å and 2 Ag at 3.36 Å", "Se2": "1 Ag at 2.55 Å, 2 In at 2.72 Å and 1 Sn at 3.02 Å"}, "shortest_distances_of_other_pairs_Å": {"Ag–Ag": 3.92, "In–In": 3.92, "Sn–Sn": 3.92}, "lowest_mixture_of_other_formulas": [{"formula": "AgInSe2", "space_group": "I-42d", "share_of_atoms": 0.667, "formation_energy_eV_per_atom": -0.499, "structure_is_from": "the Materials Project"}, {"formula": "SnSe", "space_group": "Pnma", "share_of_atoms": 0.333, "formation_energy_eV_per_atom": -0.478, "structure_is_from": "the Materials Project"}], "energy_above_that_mixture_meV_per_atom": 44}, "structure": {"cell": {"a": 3.923, "b": 13.795, "c": 10.978}, "sites": [["Ag", "4c", 0, 0.343, 0.25], ["In", "4a", 0, 0, 0], ["Sn", "4c", 0, 0.6805, 0.25], ["Se", "4c", 0, 0.0409, 0.25], ["Se", "8f", 0, 0.3643, 0.0191]], "relaxed_in": "r²SCAN+rVV10", "before_relaxation": {"source": "a calculated one from the Open Quantum Materials Database", "space_group": "Cmcm", "cell": {"a": 3.99, "b": 13.937, "c": 11.077}, "sites": [["Ag", "4c", 0, 0.3448, 0.25], ["In", "4a", 0, 0, 0], ["Sn", "4c", 0, 0.6817, 0.25], ["Se", "4c", 0, 0.0424, 0.25], ["Se", "8f", 0, 0.3646, 0.0195]]}}, "notes_on_the_results": {"notes": ["Through its 4 Se, Ag shares edges with 4 In and 1 Sn, and corners with 2 Ag (Ag–Se–Ag 71°) and 4 Sn. Through its 6 Se, In shares edges with 4 Ag, 2 In and 4 Sn, and corners with 2 In (In–Se–In 157°). Through its 4 Se, Sn shares edges with 1 Ag and 4 In, and corners with 4 Ag and 2 Sn (Sn–Se–Sn 91°).", "No moments survive from a start with parallel spins.", "The band gap is indirect, from a point near k = (0.07, 0, 0.26) to Γ. At their nearest, the two edges' k-points lie 0.18 Å⁻¹ apart. The least direct gap lies at a point near k = (0, 0, 0.17). Here k is in the reciprocal axes of the conventional cell."], "on_the_method": {"known_error": "On compounds with a large volume per atom in our tests, it missed measured formation enthalpies by 0.06 eV per atom and volumes by 1.7% on average. Its competing phases and elements may have used any of our builds. Put on one zero, their energies agreed within 0.13 meV per atom in nine of ten, but about one magnetic run in fifty ended in another state."}}, "run_times": {"relaxation_and_ground_state": ["The learned potential PET-MAD, first guess at the structure, which DFT may not use (12 atoms): 20 s on 4 vCPUs (AMD EPYC).", "r²SCAN+rVV10 single point, 3 runs (12 atoms): from 14 s (81 k-points) to 26 s (144 k-points) on 4 vCPUs (AMD EPYC), summing to 65 s.", "r²SCAN+rVV10 single point (12 atoms, 192 k-points): 10 s on 16 vCPUs (AMD EPYC).", "r²SCAN+rVV10 relaxation, 2 runs (12 atoms): 10 s (80 k-points, 3 steps) and 12 s (48 k-points, 7 steps) on 16 vCPUs (AMD EPYC).", "r²SCAN+rVV10 single point with band energies, 2 runs (12 atoms, 96 k-points): 11 s (bands at 34 k-points) and 17 s (bands at 100 k-points) on 16 vCPUs (AMD EPYC).", "r²SCAN+rVV10 single point with band energies, 2 runs (12 atoms, 96 k-points, bands at 15 k-points): 21 to 23 s each on 4 vCPUs (AMD EPYC).", "r²SCAN+rVV10+SOC single point with band energies (12 atoms, 81 k-points, bands at 13 k-points): 19 s on 16 vCPUs (AMD EPYC).", "Together these used 30 vCPU-minutes."]}}